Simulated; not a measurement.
{"material": "amorphous SiO₂/largely crystalline HfO₂ with an oxide layer of 50% Ba and 50% Sc", "family": "dipole layers between amorphous silica and largely crystalline hafnia", "design": {"dopant": "Sc", "codopant": "Ba", "share": 50}, "added_cations_1e14_per_cm2": {"Ba": 3.63, "Sc": 3.63}, "method": "Learned potentials made this structure. NEP89 quenched the two films, and PET-MAD relaxed them, and then, with every mass set to 25 u, melted the middle of the stack at 5000 K, held it at 3200 K for 4.5 ps, cooled it to 1400 K in 9 ps and then to 100 K, and relaxed it. r²SCAN at 500 eV (PAW, Γ point, dipole correction) then relaxed it for up to 12 steps, towards 0.12 eV/Å. Atoms tagged 0 stayed where the potentials put them, and those tagged 2 moved as one body. The undoped stacks' and crystalline oxides' values were calculated beforehand in the DFT code, with the same PAW files. A threshold shift is the vacuum step of a blank, which is the same stack with a layer of HfO₂, less this stack's.", "check_against_measurements": "This method missed its check: for six elements, differences between mean shifts were 0.32 V off, where 0.25 was allowed and predicting no change gives 0.44. That supports a large change's direction, and not its size. The other quantities are unchecked. No measured shift was compared for Ba. Measured with Sc alone, in other stacks: −0.05 V for a whole film of its oxide, with fixed charge taken out (Adachi et al., ECS Transactions 11(4), 157, 2007).", "limits": "There is no silicon channel, gate metal or fixed charge, and the layer was put at the interface by hand. The potentials have no explicit long-range electrostatics. PET-MAD's energies favour large dipoles more than r²SCAN's do, so it probably exaggerates differences between layers. The slab's free faces can set its gap. The melt's height is fixed by an assumed volume for each oxide, which the added thickness mostly repeats.", "note": "This is one small glass. Its step scatters from glass to glass by 0.6 to 1.2 V, depending on the layer, so only the mean of many is a prediction. A state's shares are as the DFT code divides it among the atoms, and another division would give other shares.", "zero_of_the_shifts": "The blank only adds HfO₂ to HfO₂, which should shift nothing, yet its vacuum step lies 0.26 ± 0.05 V from that of the stack with no layer, for an unknown cause. So the zero of these shifts is unsure by about that much, and those from the blank were mostly more negative than the measured ones.", "threshold_shift_of_all_cells_V": {"mean": -0.88, "standard_error": 0.081, "cells": 128, "mean_from_the_stack_with_no_layer": -0.615}, "r2SCAN": {"vacuum_step_hafnia_less_silica_eV": -0.683, "slab_gap_eV": 3.646, "highest_filled_state_shares": {"Si": 0.0, "O": 0.95, "Hf": 0.05, "Ba": 0.0, "Sc": 0.0}, "lowest_empty_state_shares": {"Si": 0.01, "O": 0.3, "Hf": 0.23, "Ba": 0.01, "Sc": 0.46}, "threshold_shift_V": -1.112, "largest_force_left_eV_per_angstrom": 0.059, "dopants": {"Ba": {"effective_coordination_number": 5.89, "oxygen_bond_angstrom": 2.771, "share_of_its_oxygens_on_Si": 0.5, "share_of_its_oxygens_on_Hf": 0.58}, "Sc": {"effective_coordination_number": 4.87, "oxygen_bond_angstrom": 2.061, "share_of_its_oxygens_on_Si": 0.65, "share_of_its_oxygens_on_Hf": 0.41}}, "Si_O_Si_bridges": 41, "oxygens_on_one_Si": 14, "O_O_bonds": 0}, "structure_from_the_learned_potentials": {"cell_angstrom": [10.5, 10.5, 29.0], "elements": "Si O O Si O O Si O O O O O O O O O O O Si Si O Si O O O O Si Si O O Si O O Si Si O Si O Si Si O O O O Si Si O O O O O O O Si Si O O O Si Si Si O O Si O O O Si O O O Si O O O O Hf O O O O Hf O O O O Hf O O O O O O Hf O Hf O O Hf O O O O Hf Hf Hf Hf Hf O Hf Hf Hf Hf O Hf Hf Hf O Hf O O O O Hf O Hf O O O O O O O O O O Hf O O Hf O Hf O O Ba Ba O O Ba Ba Sc Sc O O Sc Sc O O O O O O", "tags": "001001101000110110010000100110111011001001111000011011011100100101110101111211211112112222121222212212221121211121221122111221112212122211222112111111111111111111", "positions_angstrom": [[9.808, 4.388, 5.942], [6.827, 3.411, 7.736], [0.239, 8.394, 15.271], [0.954, 9.727, 6.389], [6.502, 7.398, 5.393], [4.953, 6.93, 9.79], [2.991, 4.494, 9.058], [2.878, 5.903, 8.298], [8.503, 7.396, 9.72], [0.759, 0.532, 5.404], [5.803, 4.938, 5.945], [9.678, 7.114, 7.397], [8.266, 7.445, 14.984], [3.991, 1.829, 11.55], [9.866, 4.404, 7.557], [2.986, 8.369, 9.104], [10.233, 0.67, 11.501], [4.779, 7.23, 7.23], [6.358, 0.833, 6.377], [6.713, 0.056, 13.727], [8.28, 4.0, 5.548], [10.03, 7.358, 5.834], [0.396, 3.266, 5.449], [7.738, 0.859, 7.276], [6.124, 4.596, 10.094], [0.888, 8.255, 5.708], [6.811, 3.658, 6.139], [9.676, 9.902, 10.673], [2.62, 10.069, 11.167], [4.859, 0.7, 7.093], [0.002, 4.217, 9.052], [1.973, 7.521, 11.464], [6.271, 2.926, 12.515], [3.263, 0.778, 7.528], [5.839, 3.386, 9.028], [3.513, 4.866, 10.607], [3.914, 7.117, 8.574], [10.159, 9.804, 7.411], [5.606, 1.792, 11.554], [6.037, 6.415, 6.589], [4.265, 3.652, 8.555], [7.777, 4.681, 13.929], [6.032, 2.045, 9.982], [1.592, 3.772, 8.885], [5.017, 5.609, 10.693], [0.844, 1.93, 6.254], [7.196, 6.24, 7.747], [6.655, 10.052, 5.396], [10.175, 5.834, 5.267], [1.628, 2.195, 11.067], [10.499, 5.413, 10.128], [2.39, 1.992, 6.817], [0.47, 9.034, 10.0], [2.812, 1.139, 10.693], [7.415, 8.677, 5.791], [9.066, 8.892, 11.709], [9.868, 2.886, 9.819], [3.151, 1.015, 9.129], [9.21, 0.554, 7.923], [8.287, 7.394, 8.165], [10.479, 2.212, 11.157], [6.299, 2.237, 5.533], [8.869, 8.301, 5.146], [2.027, 8.701, 10.382], [10.222, 1.77, 7.454], [10.187, 6.736, 13.107], [5.898, 0.353, 12.311], [6.725, 7.829, 15.134], [7.6, 8.695, 7.433], [8.899, 0.155, 9.458], [2.43, 9.941, 7.057], [9.846, 7.161, 14.609], [10.018, 2.148, 19.301], [4.867, 3.044, 19.292], [2.466, 2.096, 19.039], [6.275, 8.988, 23.843], [4.183, 5.384, 16.043], [6.288, 0.234, 20.087], [2.776, 8.99, 23.844], [9.744, 10.309, 20.122], [6.369, 5.383, 20.254], [1.626, 8.504, 16.696], [9.968, 3.05, 12.428], [4.521, 6.585, 21.84], [4.604, 5.544, 18.069], [5.977, 0.646, 15.117], [4.52, 2.587, 23.416], [9.773, 6.549, 23.801], [1.023, 9.309, 22.031], [2.773, 3.735, 23.854], [9.81, 5.365, 20.178], [6.271, 1.294, 23.787], [1.127, 3.364, 14.786], [2.774, 10.424, 22.311], [1.015, 1.339, 21.831], [6.275, 10.425, 22.314], [4.519, 1.334, 21.831], [6.139, 3.929, 16.438], [9.774, 10.429, 22.317], [9.775, 8.992, 23.849], [8.171, 2.581, 15.35], [4.524, 9.307, 22.025], [8.024, 1.338, 21.835], [4.525, 7.841, 23.421], [1.019, 0.668, 19.432], [6.264, 4.458, 18.611], [1.021, 2.587, 23.421], [1.091, 4.603, 16.219], [6.268, 3.736, 23.844], [1.034, 6.28, 19.769], [8.18, 0.97, 19.533], [9.46, 3.99, 18.736], [8.026, 7.841, 23.422], [5.022, 1.239, 17.464], [6.271, 5.175, 22.32], [2.772, 5.176, 22.327], [3.134, 3.954, 18.796], [2.991, 3.919, 16.795], [1.024, 7.843, 23.426], [9.771, 1.296, 23.792], [6.3, 8.502, 16.543], [2.737, 10.429, 20.232], [7.578, 2.828, 18.702], [9.773, 5.179, 22.328], [8.026, 6.587, 21.839], [4.388, 0.952, 19.499], [1.209, 7.645, 18.411], [2.438, 6.442, 15.984], [8.024, 4.061, 22.034], [8.027, 9.31, 22.029], [5.714, 6.553, 14.952], [2.774, 6.548, 23.797], [7.933, 0.565, 17.582], [2.769, 1.294, 23.782], [1.022, 4.062, 22.039], [6.276, 6.545, 23.792], [6.78, 1.927, 16.641], [1.106, 10.297, 17.566], [4.519, 4.058, 22.029], [8.021, 2.589, 23.421], [9.771, 3.738, 23.853], [4.856, 9.884, 16.643], [2.743, 5.363, 20.2], [1.019, 6.59, 21.843], [10.356, 1.163, 15.526], [1.656, 4.689, 12.633], [4.043, 4.562, 14.261], [9.897, 3.599, 16.826], [5.695, 7.781, 19.798], [3.854, 8.257, 13.093], [5.84, 4.781, 13.524], [8.296, 4.632, 15.88], [10.095, 5.854, 15.567], [4.322, 9.543, 18.455], [9.94, 7.165, 11.074], [8.207, 2.798, 13.33], [3.264, 9.212, 15.674], [1.03, 4.703, 18.403], [5.28, 6.102, 12.177], [6.395, 8.936, 13.938], [8.046, 5.242, 17.848], [8.156, 0.698, 13.599]]}, "structure_after_r2SCAN": {"cell_angstrom": [10.5, 10.5, 29.0], "elements": "Si O O Si O O Si O O O O O O O O O O O Si Si O Si O O O O Si Si O O Si O O Si Si O Si O Si Si O O O O Si Si O O O O O O O Si Si O O O Si Si Si O O Si O O O Si O O O Si O O O O Hf O O O O Hf O O O O Hf O O O O O O Hf O Hf O O Hf O O O O Hf Hf Hf Hf Hf O Hf Hf Hf Hf O Hf Hf Hf O Hf O O O O Hf O Hf O O O O O O O O O O Hf O O Hf O Hf O O Ba Ba O O Ba Ba Sc Sc O O Sc Sc O O O O O O", "tags": "001001101000110110010000100110111011001001111000011011011100100101110101111211211112112222121222212212221121211121221122111221112212122211222112111111111111111111", "positions_angstrom": [[9.808, 4.388, 5.942], [6.827, 3.411, 7.736], [0.45, 8.344, 15.278], [0.954, 9.727, 6.389], [6.502, 7.398, 5.393], [4.96, 6.916, 9.779], [2.995, 4.495, 9.059], [2.878, 5.903, 8.298], [8.494, 7.403, 9.72], [0.759, 0.532, 5.404], [5.803, 4.938, 5.945], [9.678, 7.114, 7.397], [8.479, 7.356, 15.063], [4.118, 1.765, 11.572], [9.866, 4.404, 7.557], [3.011, 8.383, 9.096], [10.369, 0.693, 11.444], [4.779, 7.23, 7.23], [6.358, 0.833, 6.377], [6.944, 0.001, 13.681], [8.28, 4.0, 5.548], [10.03, 7.358, 5.834], [0.396, 3.266, 5.449], [7.738, 0.859, 7.276], [6.13, 4.579, 10.096], [0.888, 8.255, 5.708], [6.811, 3.658, 6.139], [9.743, 9.928, 10.671], [2.678, 10.083, 11.166], [4.859, 0.7, 7.093], [0.026, 4.241, 9.046], [2.128, 7.537, 11.496], [6.443, 2.879, 12.475], [3.263, 0.778, 7.528], [5.843, 3.373, 9.03], [3.524, 4.862, 10.602], [3.914, 7.117, 8.574], [10.159, 9.804, 7.411], [5.736, 1.748, 11.549], [6.037, 6.415, 6.589], [4.265, 3.652, 8.555], [7.966, 4.632, 13.914], [6.084, 2.022, 9.956], [1.602, 3.778, 8.848], [5.025, 5.602, 10.688], [0.844, 1.93, 6.254], [7.196, 6.24, 7.747], [6.655, 10.052, 5.396], [10.175, 5.834, 5.267], [1.765, 2.235, 11.05], [10.534, 5.459, 10.093], [2.39, 1.992, 6.817], [0.523, 9.007, 10.03], [2.916, 1.141, 10.698], [7.415, 8.677, 5.791], [9.101, 8.933, 11.7], [9.934, 2.915, 9.848], [3.202, 1.015, 9.124], [9.21, 0.554, 7.923], [8.287, 7.394, 8.165], [10.622, 2.244, 11.153], [6.299, 2.237, 5.533], [8.869, 8.301, 5.146], [2.092, 8.701, 10.408], [10.222, 1.77, 7.454], [10.298, 6.78, 13.081], [6.061, 0.304, 12.296], [6.938, 7.778, 15.111], [7.6, 8.695, 7.433], [8.937, 0.16, 9.463], [2.43, 9.941, 7.057], [10.048, 7.125, 14.621], [10.296, 2.08, 19.314], [5.145, 2.977, 19.281], [2.744, 2.028, 19.01], [6.569, 8.902, 23.818], [4.438, 5.32, 16.016], [6.577, 0.156, 20.052], [3.07, 8.904, 23.82], [10.028, 10.225, 20.094], [6.654, 5.298, 20.222], [1.868, 8.465, 16.684], [10.16, 3.064, 12.449], [4.815, 6.499, 21.815], [4.889, 5.485, 18.034], [6.246, 0.579, 15.087], [4.814, 2.501, 23.392], [10.067, 6.463, 23.776], [1.317, 9.223, 22.006], [3.067, 3.65, 23.829], [10.104, 5.283, 20.157], [6.565, 1.208, 23.762], [1.412, 3.315, 14.774], [3.068, 10.338, 22.286], [1.309, 1.253, 21.806], [6.569, 10.339, 22.289], [4.813, 1.248, 21.806], [6.431, 3.86, 16.426], [10.068, 10.343, 22.292], [10.069, 8.906, 23.824], [8.444, 2.523, 15.316], [4.818, 9.221, 22.0], [8.318, 1.252, 21.81], [4.819, 7.755, 23.396], [1.305, 0.604, 19.438], [6.54, 4.379, 18.586], [1.315, 2.501, 23.396], [1.361, 4.545, 16.209], [6.562, 3.65, 23.819], [1.325, 6.2, 19.749], [8.474, 0.894, 19.512], [9.742, 3.915, 18.721], [8.32, 7.755, 23.397], [5.32, 1.189, 17.446], [6.565, 5.09, 22.295], [3.066, 5.09, 22.302], [3.413, 3.879, 18.769], [3.261, 3.857, 16.775], [1.318, 7.757, 23.401], [10.065, 1.21, 23.767], [6.492, 8.459, 16.504], [3.026, 10.364, 20.21], [7.859, 2.744, 18.675], [10.067, 5.093, 22.303], [8.32, 6.501, 21.814], [4.678, 0.894, 19.489], [1.544, 7.553, 18.385], [2.691, 6.365, 15.919], [8.318, 3.975, 22.009], [8.321, 9.224, 22.004], [5.926, 6.513, 14.898], [3.068, 6.462, 23.772], [8.254, 0.496, 17.545], [3.063, 1.208, 23.757], [1.316, 3.976, 22.014], [6.57, 6.459, 23.767], [7.079, 1.852, 16.633], [1.362, 10.233, 17.557], [4.813, 3.972, 22.004], [8.315, 2.504, 23.396], [10.065, 3.652, 23.828], [5.073, 9.861, 16.606], [3.028, 5.276, 20.177], [1.313, 6.504, 21.818], [10.629, 1.113, 15.49], [1.781, 4.775, 12.698], [4.312, 4.446, 14.258], [10.172, 3.531, 16.809], [5.926, 7.69, 19.758], [4.084, 8.333, 13.036], [6.038, 4.771, 13.461], [8.554, 4.566, 15.864], [10.365, 5.769, 15.478], [4.572, 9.492, 18.412], [9.936, 7.182, 11.074], [8.383, 2.761, 13.31], [3.477, 9.193, 15.63], [1.311, 4.636, 18.379], [5.315, 6.09, 12.165], [6.679, 8.871, 13.885], [8.334, 5.167, 17.825], [8.368, 0.67, 13.514]]}, "run_times": ["melt and quench of 2 cells with the learned potential PET-MAD, 64 runs (162 atoms): 1,989 to 7,762 s each on 4 vCPUs (AMD EPYC, Intel Xeon).", "r²SCAN relaxation, 128 runs (162 atoms): 109 to 644 s each on 16 vCPUs (AMD EPYC, Intel Xeon).", "HSE06 single point, 4 runs (162 atoms): 524 to 730 s each on 16 vCPUs (AMD EPYC)."]}